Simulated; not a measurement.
{"formula": "Ba2AgAu6Si", "space_group": "R-3m", "property": "plasma frequency and Fermi velocity", "method": {"name": "r²SCAN", "program": "The DFT code and BoltzTraP2 26.3.1", "known_error": "In our tests on 28 metals, its plasma frequencies missed the measured ones by 13% in the median and were mostly too high, most of all in the magnets Fe and FeSn, at 1.7 and 2.6 times the measured."}, "notes": ["BoltzTraP2 interpolated the bands from 639 irreducible k-points. The sums over the Fermi surface are at 300 K, without spin–orbit coupling. The plasma frequency is Drude's, unscreened. All electrons are taken to have one mean free path λ, which isn't calculated. Correlations that make electrons heavier are left out."], "values": {"plasma_frequency_eV": 4.17, "rms_fermi_velocity_1e5_m_per_s": 6.33, "resistivity_times_mean_free_path_1e-16_ohm_m2": 19.0, "lowest_plasma_frequency_eV": 2.82, "highest_plasma_frequency_eV": 4.7, "resistivity_times_mean_free_path_along_best_axis_1e-16_ohm_m2": 15.2, "resistivity_times_mean_free_path_along_worst_axis_1e-16_ohm_m2": 37.5}, "structure": {"cell": {"a": 6.691, "c": 19.029}, "sites": [["Ba", "6c", 0, 0, 0.2813], ["Ag", "3a", 0, 0, 0], ["Au", "18h", 0.143, 0.857, 0.113], ["Si", "3b", 0, 0, 0.5]], "relaxed_in": "r²SCAN", "starting_structure": "a calculated one from the Alexandria database"}, "ground_state": {"method": "r²SCAN", "program": "dft", "energy_above_hull_meV_per_atom": 57, "magnetic_order": "none"}, "notes_on_the_results": {"notes": ["The plasma frequency is 4.70 eV in the ab plane and 2.82 along c, with a root mean square of 4.17. On their own k-mesh, these sums have 0.41 states per eV and atom at the Fermi level.", "The resistivity times λ is 15.2 × 10⁻¹⁶ Ω m² in the ab plane and 37.5 along c, with a harmonic mean of 19.0.", "The remaining notes are on the crystal's structure and ground state.", "The crystal's relaxation began in space group C2/m with 10 atoms in the primitive cell, and ended within 0.03 Å of the higher symmetry of space group R-3m."]}, "run_times": {"this_property": ["r²SCAN single point with band energies, 5 runs (10 atoms, 192 k-points): from 18 s (bands at 88 k-points) to 30 s (bands at 320 k-points) on 16 vCPUs (AMD EPYC), summing to 1.9 min.", "BoltzTraP2, band interpolation and Boltzmann transport, 3 runs (10 atoms, 5 bands): from 4 s (88 irreducible k-points) to 7 s (639 irreducible k-points) on 4 vCPUs (AMD EPYC), summing to 16 s.", "Together these used 32 vCPU-minutes."]}}